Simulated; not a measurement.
{"formula": "Ag4ZnAl7", "space_group": "P-3m1", "property": "orbital make-up of the electronic states", "method": {"name": "r²SCAN, with Löwdin's projections of the states", "program": "our DFT code", "known_error": "In our tests on 61 crystals, our DFT code and VASP agreed within 0.05 eV on a centre and 1 point on a share nine times in ten, but another choice of orbitals often changes a share by 10 to 60% of itself, and typically moves a centre by 0.1 eV, or by 0.3 for an early metal's d and 0.7 for a metal's p."}, "notes": ["Our DFT code projects the states on free atoms' orbitals, made orthogonal by Löwdin's method, and our own script averages over energy, so counts and shares are approximate.", "A shell's centre is the mean energy of the middle 80% of its filled states, over all its element's atoms, and its marks are the means around their 10% and 90% points. Its count includes its share of the bonds, so a formally empty shell has one too.", "In our tests against measurement (in arXiv:1505.05245 and arXiv:2007.11150), r²SCAN put the d states of Zn and Cd 1.6 to 3.2 eV too high.", "Energies are from the Fermi level, and states are counted down to −12 eV, or −17 for Zn 3d and Al 3p. A shell may have gaps between its marks, so its centre is a mean and needn't be a level. Weight in a distant band can pull a mark far out, and the centre too.", "Densities of states are of both spins, and are converged to about 5%, except beside narrow peaks and in dips. Those at the Fermi level are averaged over about 0.1 eV, so beside a steep edge they take in its tail."], "caution": "Some of these results are doubtful; see the notes after them.", "values": {"filled_shells": {"Ag 4d": {"electrons_per_atom": 9.8, "centre_eV": -5.85, "lower_mark_eV": -7.1, "upper_mark_eV": -4.4}, "Zn 3d": {"electrons_per_atom": 9.9, "centre_eV": -7.86, "lower_mark_eV": -8.3, "upper_mark_eV": -7.4}, "Al 3p": {"electrons_per_atom": 2.3, "centre_eV": -4.22, "lower_mark_eV": -8.4, "upper_mark_eV": -0.8}}, "states_at_the_fermi_level_per_eV_per_atom": 0.24, "mean_states_per_eV_per_atom_in_ranges_from_the_fermi_level": {"−1.5 to 0 eV": 0.31, "−0.3 to 0 eV": 0.25, "0 to 0.3 eV": 0.28, "0 to 1.5 eV": 0.3}, "shares_at_the_fermi_level_percent": {"Al 3p": 48, "Ag 4d": 7, "the rest": 45}, "states_at_the_fermi_level_per_eV_per_atom_of_its_element": {"Ag 4d": 0.049, "Zn 3d": 0.008, "Al 3p": 0.2}}, "structure": {"cell": {"a": 2.941, "c": 26.033}, "sites": [["Ag", "2d", "1/3", "2/3", 0.1641], ["Ag", "2d", "1/3", "2/3", 0.4156], ["Zn", "1a", 0, 0, 0], ["Al", "1b", 0, 0, 0.5], ["Al", "2c", 0, 0, 0.2476], ["Al", "2d", "1/3", "2/3", 0.6682], ["Al", "2d", "1/3", "2/3", 0.9197]], "relaxed_in": "r²SCAN", "starting_structure": "a calculated one from the Alexandria database"}, "ground_state": {"method": "r²SCAN", "program": "our DFT code", "energy_above_hull_meV_per_atom": 17, "magnetic_order": "none"}, "notes_on_the_results": {"notes": ["Within 1.5 eV of the Fermi level the density of states, per eV and atom and averaged over about 0.1 eV, is highest (0.37) at −1.15 eV. Within 1.5 eV of the Fermi level it is lowest (0.24) at the Fermi level.", "The rest of the states lies in shells that aren't named, such as most elements' outer s, or in no orbital, as between the atoms. At the Fermi level it is so large that the named shells are a poor description. Most metals' empty p shells aren't projected on, so their neighbours' counts and shares take in part of that weight."]}, "run_times": {"this_property": ["Our DFT code, r²SCAN single point with density of states (12 atoms, 588 k-points, 2,028-point k-mesh for the density of states): 16 s on 16 vCPUs (AMD EPYC)."]}}